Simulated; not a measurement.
{"formula": "GdN", "space_group": "Fm-3m", "property": "relaxed structure and ground state", "method": {"name": "optB88-vdW", "program": "VASP 6.6.1", "in_general": "The crystal is relaxed with density functional theory in VASP, a plane-wave PAW code, using optB88-vdW, a nonlocal van der Waals functional, with spin. DFT starts from a learned potential's guess (PET-MAD or PET-OMat) where that lies near the starting structure, and from the starting structure too where the guess goes far. A few collinear magnetic orders are tried wherever a moment survives, and the relaxation keeps the starting symmetry unless such an order lowers it. All this is at 0 K, for perfectly ordered crystals, without zero-point energy, spin–orbit coupling or a Hubbard U. VASP gives the energies, forces and stresses, and our own optimiser moves the atoms and the cell, with the stress corrected for the finite cutoff."}, "caution": "Some of these results are doubtful; see the notes after them.", "values": {"volume_Å3_per_atom": 15.42, "density_g_per_cm3": 9.22, "formation_energy_eV_per_atom": -1.81, "band_gap_eV": 0.0, "magnetic_order": "ferromagnetic", "net_spin_moment_μB_per_formula_unit": 7.0, "largest_atomic_spin_moment_μB": 6.86}, "structure": {"cell": {"a": 4.978}, "sites": [["Gd", "4a", 0, 0, 0], ["N", "4b", 0.5, 0.5, 0.5]], "relaxed_in": "optB88-vdW", "starting_structure": "a measured one from the Crystallography Open Database", "before_relaxation": {"space_group": "Fm-3m", "cell": {"a": 4.999}, "sites": [["Gd", "4a", 0, 0, 0], ["N", "4b", 0.5, 0.5, 0.5]]}}, "measured": ["Measured at an unlisted temperature: a = 4.999 Å (Wyckoff, Crystal Structures, volume 1, 1963; COD 9008638). The relaxed volume is 1.2% smaller."], "notes_on_the_results": {"notes": ["Relaxed GdN: space group Fm-3m, 2 atoms in the primitive cell, 15.42 Å³ per atom, 9.22 g/cm³", "Neighbours: Gd has 6 N at 2.49 Å and 12 Gd at 3.52 Å [GdN₆ octahedron]. N has 6 Gd at 2.49 Å.", "Formation energy: −1.810 eV per atom, from hcp Gd (space group P6_3/mmc, antiferromagnetic in optB88-vdW, unlike the real metal) and N₂ molecules.", "Magnetism: undecided, since the lowest states are too close to rank with confidence. One has opposed spins and no net moment, and the results here are for another, which is ferromagnetic, with a net moment of 7.00 μB per formula unit (μ₀M = 2.645 T). The pairs that N bridges at over 140° are Gd–N–Gd at 4.98 Å (180°). The moments within atomic spheres, whose radii are about 0.4 of each atom's shortest bond and so grow with it, are Gd 6.86, N −0.08 μB.", "This is the lowest state found from five collinear starts. On the structure relaxed from parallel spins, rougher runs with fewer k-points give the states these energies in meV per Gd, by the share of Gd–Gd pairs that are opposed: parallel, 0; 1/3 at 3.52 Å and 1/3 at 4.98 Å, +3.0; 2/3 at 3.52 Å and none at 4.98 Å, +3.0; 2/3 at 3.52 Å and 1/3 at 4.98 Å, +4.6; half at 3.52 Å and all at 4.98 Å, +5.7. With each relaxed and with the full k-points, the best other state lies 2.4 meV per Gd higher.", "Band gap (optB88-vdW): none, as the valence and conduction bands overlap, by at least 0.48 eV. The density of states at the Fermi level, averaged over about 0.1 eV, is 0.04 per eV per atom. Its spin polarisation is 100%, in favour of the majority spin. It is a half-metal: the minority spin has a gap of 1.08 eV, with the Fermi level 0.88 eV above the gap's lower edge."]}, "run_times": {"this_calculation": ["VASP, optB88-vdW single point, 8 runs (spin-polarised): from 14 s (2 atoms, 5×5×5 k-mesh, light settings) to 5.5 min (8 atoms, 1,024 k-points) on 16 vCPUs, summing to 15 min.", "The learned potential PET-OMat, finite-difference Hessian to precondition DFT's relaxation, 4 runs: from 8 s (2 atoms) to 10 s (8 atoms) on 4 vCPUs (Intel Xeon), summing to 36 s.", "VASP, optB88-vdW relaxation, 5 runs (spin-polarised, 3 steps): from 73 s (2 atoms, 12×12×12 k-mesh) to 12 min (8 atoms, 1,024 k-points) on 16 vCPUs, summing to 23 min.", "VASP, optB88-vdW single point with band energies (2 atoms, 16×16×16 k-mesh, bands at 536 k-points, spin-polarised): 85 s on 16 vCPUs (Intel Xeon).", "Together these used 10 vCPU-hours."]}}